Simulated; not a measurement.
{"formula": "Mg2ZnIn", "space_group": "P4/mmm", "property": "plasma frequency and Fermi velocity", "method": {"name": "r²SCAN", "program": "The DFT code and BoltzTraP2 26.3.1", "known_error": "In our tests on 28 metals, its plasma frequencies missed the measured ones by 13% in the median and were mostly too high, most of all in the magnets Fe and FeSn, at 1.7 and 2.6 times the measured."}, "notes": ["BoltzTraP2 interpolated the bands from 1496 irreducible k-points. The sums over the Fermi surface are at 300 K, without spin–orbit coupling. The plasma frequency is Drude's, unscreened. All electrons are taken to have one mean free path λ, which isn't calculated. Correlations that make electrons heavier are left out."], "caution": "The crystal's structure or ground state is in some doubt; see the notes after the results.", "structure": {"cell": {"a": 4.35, "c": 4.239}, "sites": [["Mg", "2e", 0, 0.5, 0.5], ["Zn", "1a", 0, 0, 0], ["In", "1c", 0.5, 0.5, 0]], "relaxed_in": "r²SCAN", "starting_structure": "a calculated one from the Alexandria database"}, "values": {"plasma_frequency_eV": 8.97, "rms_fermi_velocity_1e5_m_per_s": 13.4, "resistivity_times_mean_free_path_1e-16_ohm_m2": 8.49, "lowest_plasma_frequency_eV": 8.93, "highest_plasma_frequency_eV": 8.99, "resistivity_times_mean_free_path_along_best_axis_1e-16_ohm_m2": 8.45, "resistivity_times_mean_free_path_along_worst_axis_1e-16_ohm_m2": 8.51}, "ground_state": {"method": "r²SCAN", "program": "dft", "energy_above_hull_meV_per_atom": 69, "magnetic_order": "none"}, "notes_on_the_results": {"notes": ["The plasma frequency is 8.99 eV in the ab plane and 8.93 along c, with a root mean square of 8.97. On their own k-mesh, these sums have 0.35 states per eV and atom at the Fermi level.", "The resistivity times λ is 8.51 × 10⁻¹⁶ Ω m² in the ab plane and 8.45 along c, with a harmonic mean of 8.49.", "The remaining notes are on the crystal's structure and ground state.", "Another structure of this formula, one from Alexandria in space group P4/mmm too but with its atoms arranged differently, lies 14 meV per atom below the crystal."]}, "run_times": {"this_property": ["r²SCAN single point with band energies, 6 runs (4 atoms, 588 k-points): from 6 s (bands at 100 k-points) to 12 s (bands at 576 k-points) on 4 vCPUs (AMD EPYC), summing to 57 s.", "r²SCAN single point with band energies (4 atoms, 588 k-points, bands at 1,496 k-points): 13 s on 16 vCPUs (AMD EPYC).", "BoltzTraP2, band interpolation and Boltzmann transport, 4 runs (4 atoms, 6 bands): from 11 s (245 irreducible k-points) to 26 s (1,496 irreducible k-points) on 4 vCPUs (Intel Xeon), summing to 68 s.", "Together these used 12 vCPU-minutes."]}}